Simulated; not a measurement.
{"formula": "Hf(SO4)2·4H2O", "space_group": "Fddd", "property": "spin–orbit splittings at the band edges", "method": {"name": "r²SCAN with spin–orbit coupling", "program": "dft", "known_error": "In our tests on 11 semiconductors with no atom heavier than tellurium, r²SCAN's split-off energies were typically 5% under the measured ones (in Carrier and Wei, arXiv:cond-mat/0403409), while its gaps are usually too narrow, and its spin splittings have had only one test against measurement (Sakano et al., arXiv:1205.3005)."}, "notes": ["The bands, and so the gap, were made self-consistent with spin–orbit coupling, with no atom moved.", "The crystal has an inversion, which with time reversal keeps every level twofold, so no band's spins are split.", "Coordinates of k are in the reciprocal axes of the conventional cell.", "The remaining notes are on the crystal's structure and ground state.", "The gap in r²SCAN+rVV10 is typically 20 to 30% too narrow, by our tests."], "structure": {"origin_choice": 2, "cell": {"a": 5.398, "b": 11.646, "c": 25.744}, "sites": [["Hf", "8a", 0.125, 0.125, 0.125], ["H", "32h", 0.0644, 0.2465, 0.9418], ["H", "32h", 0.1168, 0.3562, 0.2751], ["S", "16g", 0.125, 0.125, 0.4315], ["O", "32h", 0.0949, 0.3195, 0.3094], ["O", "32h", 0.0956, 0.0235, 0.8528], ["O", "32h", 0.0967, 0.3564, 0.7135]], "relaxed_in": "r²SCAN+rVV10", "starting_structure": "a measured one from the Crystallography Open Database"}, "values": {"r²SCAN_gap_without_the_coupling_eV": 5.32, "r²SCAN_gap_with_the_coupling_eV": 5.31, "valence_top_at": "near k = (0.27, 0.98, 0.98)", "conduction_bottom_at": "near k = (0.03, 0.97, 0.76)", "valence_spin_splitting_meV": 0, "valence_spin_splitting_coefficient_α_eV_Å": 0, "conduction_spin_splitting_meV": 0, "conduction_spin_splitting_coefficient_α_eV_Å": 0}, "ground_state": {"method": "r²SCAN+rVV10", "program": "dft", "energy_above_hull_meV_per_atom": 0, "magnetic_order": "none"}, "notes_on_the_results": {"notes": ["Without the coupling, neither edge is a threefold level that lies clear of the other bands, so no split-off energy is given."]}, "run_times": {"this_property": ["r²SCAN single point (46 atoms, 30 k-points): 22 s on 4 vCPUs (AMD EPYC).", "r²SCAN single point (46 atoms, 120 k-points): 13 s on 16 vCPUs (AMD EPYC).", "r²SCAN single point with band energies, 2 runs (46 atoms, 30 k-points): 10 s (bands at 18 k-points) and 15 s (bands at 42 k-points) on 16 vCPUs (AMD EPYC).", "r²SCAN+SOC single point with band energies (46 atoms, 30 k-points, with a search for the band edges over many further k-points): 61 s on 16 vCPUs (Intel Xeon).", "Together these used 28 vCPU-minutes."]}}